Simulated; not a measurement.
{"formula": "MgHg4S5", "space_group": "P3m1", "property": "spontaneous polarisation and its reversal", "method": {"name": "r²SCAN+rVV10, with a search for a non-polar structure from which the Berry phase could be followed, at 0 K", "program": "The DFT code, with our own scripts for that search", "known_error": "In our tests on eight crystals a second program repeated the reference's energy within about 4 meV per atom, but those references all had sound paths to their crystals, and lay less than 200 meV per atom above them."}, "notes": ["The reference was relaxed with its symmetry held, and is given with its own axes, origin and order of sites.", "The search went on to far references, which take a large shear, or a shift of over 1.2 Å for some atom or 0.56 Å as a root mean square.", "Of four far references that were found, DFT was given only the one that a learned potential, PET-OMat, chose after relaxing each itself. No value here is the potential's.", "References were sought only in the crystal's primitive cell. An antipolar order that needs a larger cell wasn't tried, and could lie far lower, even below the crystal.", "The values leave out spin–orbit coupling.", "The remaining notes are on the crystal's structure and ground state.", "The ground state's two gaps alone don't show whether spin–orbit coupling has inverted the bands."], "caution": "Some of these results are doubtful; see the notes after them.", "structure": {"cell": {"a": 4.138, "c": 33.705}, "sites": [["Mg", "1a", 0, 0, 0], ["Mg", "1a", 0, 0, 0.1949], ["Hg", "1a", 0, 0, 0.3927], ["Hg", "1a", 0, 0, 0.596], ["Hg", "1a", 0, 0, 0.7995], ["Hg", "1b", "1/3", "2/3", 0.0954], ["Hg", "1b", "1/3", "2/3", 0.2905], ["Hg", "1b", "1/3", "2/3", 0.4943], ["Hg", "1b", "1/3", "2/3", 0.6977], ["Hg", "1b", "1/3", "2/3", 0.901], ["S", "1a", 0, 0, 0.1221], ["S", "1a", 0, 0, 0.3169], ["S", "1a", 0, 0, 0.5203], ["S", "1a", 0, 0, 0.7237], ["S", "1a", 0, 0, 0.9272], ["S", "1b", "1/3", "2/3", 0.0196], ["S", "1b", "1/3", "2/3", 0.2145], ["S", "1b", "1/3", "2/3", 0.4185], ["S", "1b", "1/3", "2/3", 0.622], ["S", "1b", "1/3", "2/3", 0.8254]], "relaxed_in": "r²SCAN+rVV10", "starting_structure": "a calculated one from the Alexandria database"}, "values": {"spontaneous_polarisation_μC_per_cm2": null, "switching_barrier_upper_bound_meV_per_atom": null, "polar_well_depth_upper_bound_meV_per_atom": null, "ideal_switching_field_upper_bound_MV_per_cm": null, "reference_energy_above_the_crystal_meV_per_atom": 78.9, "reference_structure": {"space_group": "P-6m2", "cell": {"a": 4.321, "c": 30.241}, "sites": [["Mg", "2g", 0, 0, 0.405], ["Hg", "1a", 0, 0, 0], ["Hg", "1d", "1/3", "2/3", 0.5], ["Hg", "2g", 0, 0, 0.2054], ["Hg", "2h", "1/3", "2/3", 0.1031], ["Hg", "2h", "1/3", "2/3", 0.3093], ["S", "1b", 0, 0, 0.5], ["S", "1c", "1/3", "2/3", 0], ["S", "2g", 0, 0, 0.1034], ["S", "2g", 0, 0, 0.3131], ["S", "2h", "1/3", "2/3", 0.2071], ["S", "2h", "1/3", "2/3", 0.4054]]}}, "ground_state": {"method": "r²SCAN+rVV10", "program": "dft", "energy_above_hull_meV_per_atom": 52, "magnetic_order": "none"}, "notes_on_the_results": {"notes": ["No polarisation or barrier is given. The reference is a non-polar structure halfway to the reversed crystal, but it has no gap, or one under 0.15 eV, in r²SCAN+rVV10 (whose gaps are usually too narrow). Each atom is taken straight to a nearby place of its kind in the reversed copy, so routes on which a group turns far, and most on which layers slide, aren't tried.", "With no path to it, a reference this high says little of how firmly the crystal is polar, and no depth is given for the polar well.", "A far one, in space group P4/mmm, lies 84.0 meV per atom above the crystal. It gives no polarisation, since it has no gap, or one under 0.15 eV, in r²SCAN+rVV10 (whose gaps are usually too narrow).", "The remaining notes are on the crystal's structure and ground state.", "In r²SCAN+rVV10, a gap as narrow as this crystal's is often half the real one, or less."]}, "run_times": {"this_property": ["r²SCAN+rVV10 relaxation, 6 runs (20 atoms): from 21 s (98 k-points, 6 steps) to 65 s (288 k-points, 9 steps) on 16 vCPUs (AMD EPYC), summing to 3.5 min.", "The learned potential PET-OMat, screening of polarisation-switching paths (20 atoms, 4 paths): 37 s on 4 vCPUs (AMD EPYC).", "r²SCAN+rVV10 single point (20 atoms, 242 k-points): 25 s on 16 vCPUs (Intel Xeon).", "Together these used 65 vCPU-minutes."]}}